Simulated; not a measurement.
{"series": "Capture at the levels of Cl_O–Li_Ga in β-Ga₂O₃", "what_changes": "the charge", "about": "These values are gathered from the members' own records, and the series may have further members that aren't given here. A pair of members is compared in the methods that have both. The methods disagree on it if two put it in opposite orders, each by more than any stated margin, and it's otherwise too close to tell if one is within that margin. Signs are counted likewise. A percentage is null where the mean size is within the margin. Agreement between methods doesn't show that they're right.", "quantities": [{"quantity": "the level above the valence band, in eV", "methods_and_checks": ["DFT, in supercells of 120 to 224 sites, with the screened hybrid HSE06, r²SCAN with 1/ε∞ of exact exchange (DD-r²SCAN), the middle-range hybrid HISS and plain r²SCAN. Each has its own band edges and its own curves, along the line between the two charges' minima. A small v is a vacancy. HSE06's levels passed their lab check, missing 55 measured ones, mostly in Si, Ge and GaN, by 0.13 eV on average (10% of the gap), while HISS's and r²SCAN's failed it. HSE06's differences within a host missed by 0.14 eV, nearly their own mean size, its only three in oxides were about 0.4 eV too shallow, and no gate oxide or silicon nitride was checked."], "members": [{"member": "(+2/+1)", "note": "It lies on site 1 of Ga's 2 kinds (4 O at a mean 1.84 Å in the crystal) and site 1 of O's 3 kinds (3 Ga at a mean 1.91 Å in the crystal). It's outside the gap in r²SCAN.", "HSE06": 0.65, "DD-r²SCAN": 1.09, "HISS": 1.22, "r²SCAN": -0.49}, {"member": "(+1/0)", "note": "It lies on site 1 of Ga's 2 kinds (4 O at a mean 1.84 Å in the crystal) and site 1 of O's 3 kinds (3 Ga at a mean 1.91 Å in the crystal). Its own record has further notes.", "HSE06": 1.04, "DD-r²SCAN": 1.82, "HISS": 1.63, "r²SCAN": 0.31}, {"member": "(0/-1)", "note": "It lies on site 1 of Ga's 2 kinds (4 O at a mean 1.84 Å in the crystal) and site 1 of O's 3 kinds (3 Ga at a mean 1.91 Å in the crystal). Its own record has further notes.", "HSE06": 1.32, "DD-r²SCAN": 2.12, "HISS": 1.93}]}, {"quantity": "the mean of the two charges' relaxation energies, in eV", "methods_and_checks": ["DFT, in supercells of 120 to 224 sites, with the screened hybrid HSE06, r²SCAN with 1/ε∞ of exact exchange (DD-r²SCAN), the middle-range hybrid HISS and plain r²SCAN. Each has its own band edges and its own curves, along the line between the two charges' minima. A small v is a vacancy. These missed their lab check: 20 in HSE06, mostly in GaN, were too large by 0.17 eV on average (53% of their mean), as an offset and not a factor, though changes within a host were good to 28%."], "members": [{"member": "(+2/+1)", "note": "It lies on site 1 of Ga's 2 kinds (4 O at a mean 1.84 Å in the crystal) and site 1 of O's 3 kinds (3 Ga at a mean 1.91 Å in the crystal). HSE06's, DD-r²SCAN's and HISS's rest on an extended curve."}, {"member": "(+1/0)", "note": "It lies on site 1 of Ga's 2 kinds (4 O at a mean 1.84 Å in the crystal) and site 1 of O's 3 kinds (3 Ga at a mean 1.91 Å in the crystal). Its own record has further notes. r²SCAN's rests on an extended curve.", "HSE06": 1.19, "DD-r²SCAN": 1.35, "HISS": 1.41}, {"member": "(0/-1)", "note": "It lies on site 1 of Ga's 2 kinds (4 O at a mean 1.84 Å in the crystal) and site 1 of O's 3 kinds (3 Ga at a mean 1.91 Å in the crystal). Its own record has further notes. r²SCAN's rests on an extended curve.", "HSE06": 1.18, "DD-r²SCAN": 1.35, "HISS": 1.41, "r²SCAN": 0.86}]}, {"quantity": "the classical barrier to capturing an electron, in eV, where the level is in the gap and the curves give one under 2.5", "methods_and_checks": ["DFT, in supercells of 120 to 224 sites, with the screened hybrid HSE06, r²SCAN with 1/ε∞ of exact exchange (DD-r²SCAN), the middle-range hybrid HISS and plain r²SCAN. Each has its own band edges and its own curves, along the line between the two charges' minima. A small v is a vacancy. These missed their lab check: half of 16 in HSE06 were 0.12 to 2.3 eV where the measured activation energy is under 0.09, so a high one doesn't show that the real capture is slow."], "members": [{"member": "(+2/+1)", "note": "It lies on site 1 of Ga's 2 kinds (4 O at a mean 1.84 Å in the crystal) and site 1 of O's 3 kinds (3 Ga at a mean 1.91 Å in the crystal). HSE06's, DD-r²SCAN's and HISS's rest on an extended curve.", "HSE06": 0.03, "DD-r²SCAN": 0.0, "HISS": 0.03}, {"member": "(+1/0)", "note": "It lies on site 1 of Ga's 2 kinds (4 O at a mean 1.84 Å in the crystal) and site 1 of O's 3 kinds (3 Ga at a mean 1.91 Å in the crystal). Its own record has further notes. HSE06's, DD-r²SCAN's, HISS's and r²SCAN's rest on an extended curve."}, {"member": "(0/-1)", "note": "It lies on site 1 of Ga's 2 kinds (4 O at a mean 1.84 Å in the crystal) and site 1 of O's 3 kinds (3 Ga at a mean 1.91 Å in the crystal). Its own record has further notes."}]}, {"quantity": "the classical barrier to capturing a hole, in eV, where the level is in the gap and the curves give one under 2.5", "methods_and_checks": ["DFT, in supercells of 120 to 224 sites, with the screened hybrid HSE06, r²SCAN with 1/ε∞ of exact exchange (DD-r²SCAN), the middle-range hybrid HISS and plain r²SCAN. Each has its own band edges and its own curves, along the line between the two charges' minima. A small v is a vacancy. These missed their lab check: half of 16 in HSE06 were 0.12 to 2.3 eV where the measured activation energy is under 0.09, so a high one doesn't show that the real capture is slow."], "members": [{"member": "(+2/+1)", "note": "It lies on site 1 of Ga's 2 kinds (4 O at a mean 1.84 Å in the crystal) and site 1 of O's 3 kinds (3 Ga at a mean 1.91 Å in the crystal). HSE06's, DD-r²SCAN's and HISS's rest on an extended curve."}, {"member": "(+1/0)", "note": "It lies on site 1 of Ga's 2 kinds (4 O at a mean 1.84 Å in the crystal) and site 1 of O's 3 kinds (3 Ga at a mean 1.91 Å in the crystal). Its own record has further notes. DD-r²SCAN's, HISS's and r²SCAN's rest on an extended curve.", "HSE06": 0.0, "DD-r²SCAN": 0.07, "HISS": 0.02, "r²SCAN": 0.08}, {"member": "(0/-1)", "note": "It lies on site 1 of Ga's 2 kinds (4 O at a mean 1.84 Å in the crystal) and site 1 of O's 3 kinds (3 Ga at a mean 1.91 Å in the crystal). Its own record has further notes. HSE06's, DD-r²SCAN's, HISS's and r²SCAN's rest on an extended curve.", "HSE06": 0.01, "HISS": 0.08, "r²SCAN": 0.0}]}]}